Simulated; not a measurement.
{"formula": "Na3La3SnS8", "space_group": "R-3m", "property": "spin–orbit splittings at the band edges", "method": {"name": "r²SCAN with spin–orbit coupling", "program": "dft", "known_error": "In our tests on 11 semiconductors with no atom heavier than tellurium, r²SCAN's split-off energies were typically 5% under the measured ones (in Carrier and Wei, arXiv:cond-mat/0403409), while its gaps are usually too narrow, and its spin splittings have had only one test against measurement (Sakano et al., arXiv:1205.3005)."}, "notes": ["The bands, and so the gap, were made self-consistent with spin–orbit coupling, with no atom moved.", "The crystal has an inversion, which with time reversal keeps every level twofold, so no band's spins are split.", "Coordinates of k are in the reciprocal axes of the conventional cell.", "The remaining notes are on the crystal's structure and ground state.", "The gap in r²SCAN+rVV10 is typically 20 to 30% too narrow, by our tests."], "values": {"r²SCAN_gap_without_the_coupling_eV": 1.27, "r²SCAN_gap_with_the_coupling_eV": 1.26, "valence_top_at": "near k = (0.21, 0.17, 0.04)", "conduction_bottom_at": "Γ", "valence_spin_splitting_meV": 0, "valence_spin_splitting_coefficient_α_eV_Å": 0, "conduction_spin_splitting_meV": 0, "conduction_spin_splitting_coefficient_α_eV_Å": 0}, "structure": {"cell": {"a": 8.254, "c": 19.661}, "sites": [["Na", "9d", 0.5, 0, 0.5], ["La", "9e", 0.5, 0, 0], ["Sn", "3a", 0, 0, 0], ["S", "6c", 0, 0, 0.2539], ["S", "18h", 0.1504, 0.8496, 0.0755]], "relaxed_in": "r²SCAN+rVV10", "starting_structure": "a calculated one from the Alexandria database"}, "ground_state": {"method": "r²SCAN+rVV10", "program": "dft", "energy_above_hull_meV_per_atom": 71, "magnetic_order": "none"}, "notes_on_the_results": {"notes": ["Without the coupling, neither edge is a threefold level that lies clear of the other bands, so no split-off energy is given."]}, "run_times": {"this_property": ["r²SCAN single point, 2 runs (15 atoms): 9 s (3×3×3 k-mesh) and 19 s (5×5×5 k-mesh) on 4 vCPUs (Intel Xeon).", "r²SCAN single point with band energies, 2 runs (15 atoms, 3×3×3 k-mesh): 12 s (bands at 11 k-points) and 21 s (bands at 35 k-points) on 4 vCPUs (Intel Xeon).", "r²SCAN+SOC single point with band energies (15 atoms, 3×3×3 k-mesh, with a search for the band edges over many further k-points): 16 s on 16 vCPUs (Intel Xeon).", "Together these used 8.3 vCPU-minutes."]}}